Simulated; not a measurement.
{"series": "XPS lines: the dangling bonds of one stack, in a stack of SiO₂ on Si(110)", "what_changes": "its site. The atom with the hole differs too, as each member says", "about": "These values are gathered from the members' own records, and the series may have further members that aren't given here. A pair of members is compared in the methods that have both. The methods disagree on it if two put it in opposite orders, each by more than any stated margin, and it's otherwise too close to tell if one is within that margin. Signs are counted likewise. A percentage is null where the mean size is within the margin. Agreement between methods doesn't show that they're right.", "quantities": [{"quantity": "the change that the defect makes in an atom's O 1s binding energy, in eV, with the defect in charge −1", "methods_and_checks": ["XPS binding energies by ΔSCF in VASP 6.6.1, with plane waves to 420 eV and PAW potentials, in the screened hybrid HSE06, the meta-GGA r²SCAN and the GGA PBEsol, each self-consistent. A binding energy is the total energy with one core electron taken from one atom, less the ground state's, with the atoms held. The valence electrons relax about the hole. The hole is spherical and has no spin, and the other core electrons are frozen, so there are no multiplets, spin–orbit splittings, satellites or widths. The structures were relaxed beforehand in our DFT code's HSE06. The runs have the one k-point (¼, ¼, ¼). The electron leaves the cell, and the hole's periodic images are removed by this study's own solution of Komsa and Pasquarello's model, with the layers' calculated optical permittivities. That leaves a lone hole at its nearest interface, with the thick layer on each side going on for ever, and with any layer of under 8.5 Å between them as it is. No layer has free carriers. The defect has the lowest form that a search found near its site, from starts that were built by rule or proposed by learned potentials. It's named as it was built, and its bonds show what it became. Only a few of the added and near atoms have a hole. Most near ones were picked for a bond to an added atom or for the largest change of their potential in our DFT code, so they aren't typical. Each charge has the spin that a search for lower electronic states found in our DFT code, and keeps it with the hole. Of the charges that stayed at the defect, those given are up to three that HSE06 has lowest as the Fermi level crosses the gap of Si, with the one at its top, and the neutral one of a bare O vacancy. None under −4 was tried, and those over +4 only for some impurities and added protons. The defect's own images are removed by that model too, with static permittivities, and its cell is lined up with the clean stack at the far atoms. Each binding energy is calculated as a difference from the same line in a gas, and put on an absolute scale by the measured O 1s at 539.9 eV in H₂O (as given in Huang, J. Chem. Theory Comput., 20, 7990, 2024). A shift uses no measured value. The valence edge of Si is its bulk's, at the layer's middle in the clean stack, in each functional's own bands, and a crystal's includes spin–orbit coupling. Its distance from this cell's last filled level is our DFT code's, with r²SCAN's for PBEsol. A measurement from the Fermi level is higher by that level's height over the edge. Against measurements, this study's HSE06 values (r²SCAN's at metals) were off on average by 0.32 eV (28.4%) in 55 shifts of atoms at interfaces or defects (with the right sign in 50 of the 51 of 0.3 eV or more), 0.33 eV (12.1%) in 16 shifts between layers (with the right sign in 16 of the 16 of 0.3 eV or more) and 0.42 eV (42% of a typical shift of 1 eV) in 38 lines counted from another element's or from a metal's Fermi level. Our marks are 25% with nine right signs in ten for each of the first two groups, and 0.5 eV for the third. By those, the first misses. Without GeO₂'s values, whose miss led us to change Ge's PAW file, the first group was 0.29 eV (26.6%) off, and the first misses. 49 more measured values have no calculated one. A measured peak's assignment to a bonding is itself often inferred, and some were measured on another shell, as Ga's and Ge's 3d. Of the shifts in the first two groups, O's 12 were 0.50 eV (32.1%) off. As a test of the frozen core, HSE06's shifts between gas molecules were set against all-electron ΔSCF in PySCF: O 1s was, on average over 15 shifts, 0.02 eV (1%) off. Each value is one atom's, in one small model, and atoms of one bonding differ by a few tenths of an eV in a glass. The core is frozen but for the hole."], "members": [{"member": "a dangling bond on O, backed by one Si (built at H129), 5.8 Å into the amorphous SiO₂ from interface 2: O128, 0.0 Å from the defect's centre, with bonds to two Si", "note": "With the defect in charge −1, O128 lies 1.3 Å from its own site in the clean stack.", "HSE06": -2.84, "r²SCAN": -2.83, "PBEsol": -2.63}, {"member": "a dangling bond on O, backed by one Si (built at H129), 5.8 Å into the amorphous SiO₂ from interface 2: O181, 3.6 Å from the defect's centre, with bonds to two Si", "note": "With the defect in charge −1, O128 lies 1.3 Å from its own site in the clean stack.", "HSE06": -2.58, "r²SCAN": -2.55, "PBEsol": -2.41}, {"member": "a dangling bond on Si, backed by three Si (a centre of the Pb family) (built at H121), 0.6 Å into the Si from interface 1: O179, 3.3 Å from the defect's centre, with bonds to two Si", "HSE06": -0.59, "r²SCAN": -0.56, "PBEsol": -0.49}], "agreement": {"margin": 0.1, "all methods": {"on_each_member's_sign": {"agree": 3, "disagree": 0}, "on_each_pair's_order": {"agree": 3, "disagree": 0}}, "r²SCAN against HSE06": {"on_each_member's_sign": {"agree": 3, "disagree": 0}, "on_each_pair's_order": {"agree": 3, "disagree": 0}, "mean_difference": 0.0233, "mean_absolute_difference_as_percent_of_the_mean_size": 1.2, "mean_absolute_difference_in_changes_between_members_as_percent_of_their_mean_size": 0.9}, "PBEsol against HSE06": {"on_each_member's_sign": {"agree": 3, "disagree": 0}, "on_each_pair's_order": {"agree": 3, "disagree": 0}, "mean_difference": 0.16, "mean_absolute_difference_as_percent_of_the_mean_size": 8.0, "mean_absolute_difference_in_changes_between_members_as_percent_of_their_mean_size": 4.9}}}, {"quantity": "the change that the defect makes in an atom's Si 2p binding energy, in eV, with the defect in charge −1", "methods_and_checks": ["XPS binding energies by ΔSCF in VASP 6.6.1, with plane waves to 420 eV and PAW potentials, in the screened hybrid HSE06, the meta-GGA r²SCAN and the GGA PBEsol, each self-consistent. A binding energy is the total energy with one core electron taken from one atom, less the ground state's, with the atoms held. The valence electrons relax about the hole. The hole is spherical and has no spin, and the other core electrons are frozen, so there are no multiplets, spin–orbit splittings, satellites or widths. The structures were relaxed beforehand in our DFT code's HSE06. The runs have the one k-point (¼, ¼, ¼). The electron leaves the cell, and the hole's periodic images are removed by this study's own solution of Komsa and Pasquarello's model, with the layers' calculated optical permittivities. That leaves a lone hole at its nearest interface, with the thick layer on each side going on for ever, and with any layer of under 8.5 Å between them as it is. No layer has free carriers. The defect has the lowest form that a search found near its site, from starts that were built by rule or proposed by learned potentials. It's named as it was built, and its bonds show what it became. Only a few of the added and near atoms have a hole. Most near ones were picked for a bond to an added atom or for the largest change of their potential in our DFT code, so they aren't typical. Each charge has the spin that a search for lower electronic states found in our DFT code, and keeps it with the hole. Of the charges that stayed at the defect, those given are up to three that HSE06 has lowest as the Fermi level crosses the gap of Si, with the one at its top, and the neutral one of a bare O vacancy. None under −4 was tried, and those over +4 only for some impurities and added protons. The defect's own images are removed by that model too, with static permittivities, and its cell is lined up with the clean stack at the far atoms. Each binding energy is calculated as a difference from the same line in a gas, and put on an absolute scale by the measured Si 2p at 107.3 eV in SiH₄ (as given in Ozaki, arXiv:1607.05544, 2016). A shift uses no measured value. The valence edge of Si is its bulk's, at the layer's middle in the clean stack, in each functional's own bands, and a crystal's includes spin–orbit coupling. Its distance from this cell's last filled level is our DFT code's, with r²SCAN's for PBEsol. A measurement from the Fermi level is higher by that level's height over the edge. Against measurements, this study's HSE06 values (r²SCAN's at metals) were off on average by 0.32 eV (28.4%) in 55 shifts of atoms at interfaces or defects (with the right sign in 50 of the 51 of 0.3 eV or more), 0.33 eV (12.1%) in 16 shifts between layers (with the right sign in 16 of the 16 of 0.3 eV or more) and 0.42 eV (42% of a typical shift of 1 eV) in 38 lines counted from another element's or from a metal's Fermi level. Our marks are 25% with nine right signs in ten for each of the first two groups, and 0.5 eV for the third. By those, the first misses. Without GeO₂'s values, whose miss led us to change Ge's PAW file, the first group was 0.29 eV (26.6%) off, and the first misses. 49 more measured values have no calculated one. A measured peak's assignment to a bonding is itself often inferred, and some were measured on another shell, as Ga's and Ge's 3d. Of the shifts in the first two groups, Si's 36 were 0.20 eV (10.8%) off. As a test of the frozen core, HSE06's shifts between gas molecules were set against all-electron ΔSCF in PySCF: Si 2p was, on average over 5 shifts, 0.26 eV (12%) too large. Each value is one atom's, in one small model, and atoms of one bonding differ by a few tenths of an eV in a glass. The core is frozen but for the hole."], "members": [{"member": "a dangling bond on O, backed by one Si (built at H129), 5.8 Å into the amorphous SiO₂ from interface 2: Si134, 1.8 Å from the defect's centre, with bonds to five O", "note": "With the defect in charge −1, O128 lies 1.3 Å from its own site in the clean stack.", "HSE06": -1.08, "r²SCAN": -1.05, "PBEsol": -1.0}, {"member": "a dangling bond on Si, backed by three Si (a centre of the Pb family) (built at H121), 0.6 Å into the Si from interface 1: Si110, 0.0 Å from the defect's centre, with bonds to three Si", "HSE06": -1.57, "r²SCAN": -1.55, "PBEsol": -1.32}], "agreement": {"margin": 0.1, "all methods": {"on_each_member's_sign": {"agree": 2, "disagree": 0}, "on_each_pair's_order": {"agree": 1, "disagree": 0}}, "r²SCAN against HSE06": {"on_each_member's_sign": {"agree": 2, "disagree": 0}, "on_each_pair's_order": {"agree": 1, "disagree": 0}, "mean_difference": 0.025, "mean_absolute_difference_as_percent_of_the_mean_size": 1.9, "mean_absolute_difference_in_changes_between_members_as_percent_of_their_mean_size": 2.0}, "PBEsol against HSE06": {"on_each_member's_sign": {"agree": 2, "disagree": 0}, "on_each_pair's_order": {"agree": 1, "disagree": 0}, "mean_difference": 0.165, "mean_absolute_difference_as_percent_of_the_mean_size": 12.5, "mean_absolute_difference_in_changes_between_members_as_percent_of_their_mean_size": 34.7}}}, {"quantity": "the change that the defect makes in an atom's O 1s binding energy, in eV, with the defect in charge +1", "methods_and_checks": ["XPS binding energies by ΔSCF in VASP 6.6.1, with plane waves to 420 eV and PAW potentials, in the screened hybrid HSE06, the meta-GGA r²SCAN and the GGA PBEsol, each self-consistent. A binding energy is the total energy with one core electron taken from one atom, less the ground state's, with the atoms held. The valence electrons relax about the hole. The hole is spherical and has no spin, and the other core electrons are frozen, so there are no multiplets, spin–orbit splittings, satellites or widths. The structures were relaxed beforehand in our DFT code's HSE06. The runs have the one k-point (¼, ¼, ¼). The electron leaves the cell, and the hole's periodic images are removed by this study's own solution of Komsa and Pasquarello's model, with the layers' calculated optical permittivities. That leaves a lone hole at its nearest interface, with the thick layer on each side going on for ever, and with any layer of under 8.5 Å between them as it is. No layer has free carriers. The defect has the lowest form that a search found near its site, from starts that were built by rule or proposed by learned potentials. It's named as it was built, and its bonds show what it became. Only a few of the added and near atoms have a hole. Most near ones were picked for a bond to an added atom or for the largest change of their potential in our DFT code, so they aren't typical. Each charge has the spin that a search for lower electronic states found in our DFT code, and keeps it with the hole. Of the charges that stayed at the defect, those given are up to three that HSE06 has lowest as the Fermi level crosses the gap of Si, with the one at its top, and the neutral one of a bare O vacancy. None under −4 was tried, and those over +4 only for some impurities and added protons. The defect's own images are removed by that model too, with static permittivities, and its cell is lined up with the clean stack at the far atoms. Each binding energy is calculated as a difference from the same line in a gas, and put on an absolute scale by the measured O 1s at 539.9 eV in H₂O (as given in Huang, J. Chem. Theory Comput., 20, 7990, 2024). A shift uses no measured value. The valence edge of Si is its bulk's, at the layer's middle in the clean stack, in each functional's own bands, and a crystal's includes spin–orbit coupling. Its distance from this cell's last filled level is our DFT code's, with r²SCAN's for PBEsol. A measurement from the Fermi level is higher by that level's height over the edge. Against measurements, this study's HSE06 values (r²SCAN's at metals) were off on average by 0.32 eV (28.4%) in 55 shifts of atoms at interfaces or defects (with the right sign in 50 of the 51 of 0.3 eV or more), 0.33 eV (12.1%) in 16 shifts between layers (with the right sign in 16 of the 16 of 0.3 eV or more) and 0.42 eV (42% of a typical shift of 1 eV) in 38 lines counted from another element's or from a metal's Fermi level. Our marks are 25% with nine right signs in ten for each of the first two groups, and 0.5 eV for the third. By those, the first misses. Without GeO₂'s values, whose miss led us to change Ge's PAW file, the first group was 0.29 eV (26.6%) off, and the first misses. 49 more measured values have no calculated one. A measured peak's assignment to a bonding is itself often inferred, and some were measured on another shell, as Ga's and Ge's 3d. Of the shifts in the first two groups, O's 12 were 0.50 eV (32.1%) off. As a test of the frozen core, HSE06's shifts between gas molecules were set against all-electron ΔSCF in PySCF: O 1s was, on average over 15 shifts, 0.02 eV (1%) off. Each value is one atom's, in one small model, and atoms of one bonding differ by a few tenths of an eV in a glass. The core is frozen but for the hole."], "members": [{"member": "a dangling bond on Si, backed by three O (built at H127), 4.0 Å into the amorphous SiO₂ from interface 2: O168, 1.8 Å from the defect's centre, with bonds to three Si", "note": "With the defect in charge +1, Si126 lies 1.8 Å from its own site in the clean stack.", "HSE06": 2.84, "r²SCAN": 2.78}, {"member": "a dangling bond on Si, backed by three Si (a centre of the Pb family) (built at H121), 1.3 Å into the Si from interface 1: O179, 3.3 Å from the defect's centre, with bonds to two Si", "HSE06": 0.46}, {"member": "a dangling bond on Si, backed by three Si (a centre of the Pb family) (built at H124), 1.0 Å into the Si from interface 2: O216, 3.3 Å from the defect's centre, with bonds to two Si", "HSE06": 0.48, "r²SCAN": 0.37}, {"member": "a dangling bond on Si, backed by three Si (a centre of the Pb family) (built at H125), 1.1 Å into the Si from interface 2: O231, 3.3 Å from the defect's centre, with bonds to two Si", "HSE06": 0.47}, {"member": "a dangling bond on Si, backed by two O and one Si (built at H123), 1.0 Å into the amorphous SiO₂ from interface 1: O228, 1.6 Å from the defect's centre, with bonds to two Si", "HSE06": 1.33}], "agreement": {"margin": 0.1, "r²SCAN against HSE06": {"on_each_member's_sign": {"agree": 2, "disagree": 0}, "on_each_pair's_order": {"agree": 1, "disagree": 0}, "mean_difference": -0.085, "mean_absolute_difference_as_percent_of_the_mean_size": 5.1, "mean_absolute_difference_in_changes_between_members_as_percent_of_their_mean_size": 2.1}}}, {"quantity": "the change that the defect makes in an atom's O 1s binding energy, in eV, with the defect in charge 0", "methods_and_checks": ["XPS binding energies by ΔSCF in VASP 6.6.1, with plane waves to 420 eV and PAW potentials, in the screened hybrid HSE06, the meta-GGA r²SCAN and the GGA PBEsol, each self-consistent. A binding energy is the total energy with one core electron taken from one atom, less the ground state's, with the atoms held. The valence electrons relax about the hole. The hole is spherical and has no spin, and the other core electrons are frozen, so there are no multiplets, spin–orbit splittings, satellites or widths. The structures were relaxed beforehand in our DFT code's HSE06. The runs have the one k-point (¼, ¼, ¼). The electron leaves the cell, and the hole's periodic images are removed by this study's own solution of Komsa and Pasquarello's model, with the layers' calculated optical permittivities. That leaves a lone hole at its nearest interface, with the thick layer on each side going on for ever, and with any layer of under 8.5 Å between them as it is. No layer has free carriers. The defect has the lowest form that a search found near its site, from starts that were built by rule or proposed by learned potentials. It's named as it was built, and its bonds show what it became. Only a few of the added and near atoms have a hole. Most near ones were picked for a bond to an added atom or for the largest change of their potential in our DFT code, so they aren't typical. Each charge has the spin that a search for lower electronic states found in our DFT code, and keeps it with the hole. Of the charges that stayed at the defect, those given are up to three that HSE06 has lowest as the Fermi level crosses the gap of Si, with the one at its top, and the neutral one of a bare O vacancy. None under −4 was tried, and those over +4 only for some impurities and added protons. The defect's own images are removed by that model too, with static permittivities, and its cell is lined up with the clean stack at the far atoms. Each binding energy is calculated as a difference from the same line in a gas, and put on an absolute scale by the measured O 1s at 539.9 eV in H₂O (as given in Huang, J. Chem. Theory Comput., 20, 7990, 2024). A shift uses no measured value. The valence edge of Si is its bulk's, at the layer's middle in the clean stack, in each functional's own bands, and a crystal's includes spin–orbit coupling. Its distance from this cell's last filled level is our DFT code's, with r²SCAN's for PBEsol. A measurement from the Fermi level is higher by that level's height over the edge. Against measurements, this study's HSE06 values (r²SCAN's at metals) were off on average by 0.32 eV (28.4%) in 55 shifts of atoms at interfaces or defects (with the right sign in 50 of the 51 of 0.3 eV or more), 0.33 eV (12.1%) in 16 shifts between layers (with the right sign in 16 of the 16 of 0.3 eV or more) and 0.42 eV (42% of a typical shift of 1 eV) in 38 lines counted from another element's or from a metal's Fermi level. Our marks are 25% with nine right signs in ten for each of the first two groups, and 0.5 eV for the third. By those, the first misses. Without GeO₂'s values, whose miss led us to change Ge's PAW file, the first group was 0.29 eV (26.6%) off, and the first misses. 49 more measured values have no calculated one. A measured peak's assignment to a bonding is itself often inferred, and some were measured on another shell, as Ga's and Ge's 3d. Of the shifts in the first two groups, O's 12 were 0.50 eV (32.1%) off. As a test of the frozen core, HSE06's shifts between gas molecules were set against all-electron ΔSCF in PySCF: O 1s was, on average over 15 shifts, 0.02 eV (1%) off. Each value is one atom's, in one small model, and atoms of one bonding differ by a few tenths of an eV in a glass. The core is frozen but for the hole."], "members": [{"member": "a dangling bond on Si, backed by three O (built at H127), 4.3 Å into the amorphous SiO₂ from interface 2: O168, 4.1 Å from the defect's centre, with bonds to two Si", "HSE06": 0.0, "r²SCAN": 0.0, "PBEsol": 0.0}, {"member": "a dangling bond on Si, backed by three Si (a centre of the Pb family) (built at H121), 1.0 Å into the Si from interface 1: O179, 3.3 Å from the defect's centre, with bonds to two Si", "HSE06": 0.0, "r²SCAN": -0.01, "PBEsol": -0.02}, {"member": "a dangling bond on Si, backed by three Si (a centre of the Pb family) (built at H124), 0.8 Å into the Si from interface 2: O216, 3.3 Å from the defect's centre, with bonds to two Si", "HSE06": 0.01, "r²SCAN": 0.0, "PBEsol": -0.01}, {"member": "a dangling bond on Si, backed by three Si (a centre of the Pb family) (built at H125), 0.9 Å into the Si from interface 2: O231, 3.3 Å from the defect's centre, with bonds to two Si", "HSE06": 0.0, "r²SCAN": -0.01, "PBEsol": -0.02}, {"member": "a dangling bond on Si, backed by two O and one Si (built at H123), 1.4 Å into the amorphous SiO₂ from interface 1: O228, 1.6 Å from the defect's centre, with bonds to two Si", "HSE06": -0.09, "r²SCAN": -0.09, "PBEsol": -0.1}], "agreement": {"margin": 0.1, "all methods": {"on_each_member's_sign": {"agree": 0, "disagree": 0, "too_close_to_tell": 5}, "on_each_pair's_order": {"agree": 0, "disagree": 0, "too_close_to_tell": 10}}, "r²SCAN against HSE06": {"on_each_member's_sign": {"agree": 0, "disagree": 0, "too_close_to_tell": 5}, "on_each_pair's_order": {"agree": 0, "disagree": 0, "too_close_to_tell": 10}, "mean_difference": -0.006, "mean_absolute_difference_as_percent_of_the_mean_size": null, "mean_absolute_difference_in_changes_between_members_as_percent_of_their_mean_size": null}, "PBEsol against HSE06": {"on_each_member's_sign": {"agree": 0, "disagree": 0, "too_close_to_tell": 5}, "on_each_pair's_order": {"agree": 0, "disagree": 0, "too_close_to_tell": 10}, "mean_difference": -0.014, "mean_absolute_difference_as_percent_of_the_mean_size": null, "mean_absolute_difference_in_changes_between_members_as_percent_of_their_mean_size": null}}}]}